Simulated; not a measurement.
{"formula": "La2Co3", "space_group": "P-3m1", "property": "magnetic moments under pressure", "method": {"name": "r²SCAN+rVV10, from cells of slightly less and more volume with the shape and atoms relaxed, at 0 K", "program": "dft", "known_error": "In our tests of r²SCAN on three strongly magnetic metals, the net moment's fall with pressure was within 12% of the measured one in two of them, but three times too small in YFe₂, and in 29 crystals whose d ln m/d ln V was 1 or more, another meta-GGA found no magnetic order in half, and typically differed by a factor of two in the rest."}, "notes": ["The remaining notes are on the crystal's structure and ground state.", "r²SCAN puts the magnetic metals Cr, Fe and Co too low in energy beside many of their compounds, so one that has been made can seem unstable, most of all where that element is among its competing phases.", "r²SCAN+rVV10 can give a metal moments that are too large, or that the real one lacks, and can choose the wrong order."], "caution": "Some of these results are doubtful; see the notes after them.", "values": {"log_moment_slope_with_log_volume": 0.45, "hydrostatic_bulk_modulus_GPa": 57.4}, "structure": {"cell": {"a": 4.066, "c": 7.943}, "sites": [["La", "2d", "1/3", "2/3", 0.3027], ["Co", "1a", 0, 0, 0], ["Co", "2d", "1/3", "2/3", 0.9601]], "relaxed_in": "r²SCAN+rVV10", "starting_structure": "a calculated one from the Alexandria database"}, "ground_state": {"method": "r²SCAN+rVV10", "program": "dft", "energy_above_hull_meV_per_atom": 37, "magnetic_order": "ferromagnetic"}, "notes_on_the_results": {"notes": ["With 2% less and more volume (steps of 0.02 in ln V), and the shape and atoms relaxed, in the same magnetic order, the pressure changes by +1.19 and −1.11 GPa, which is a bulk modulus of 57.4 GPa. Each 1% of volume changes a by 0.24% and c by 0.52%.", "The integral of the spin density's size, which is 1.55 μB per atom, changes by −0.98% when squeezed and by +0.81% when stretched, so d ln m/d ln V is 0.45. The net moment changes by −0.047 and +0.034 μB per formula unit.", "Its elastic constants didn't settle whether the structure is mechanically stable, and these results are for it with its symmetry kept.", "The remaining notes are on the crystal's structure and ground state.", "The crystal's strongest bonds, judged by their lengths, formed layers before its relaxation, and now form a three-dimensional network.", "Another structure of this formula, a measured one (COD 1524411) in space group Cmce, lies 5 meV per atom below the crystal."]}, "run_times": {"this_property": ["r²SCAN+rVV10 relaxation in a fixed cell, 5 runs (5 atoms, 972 k-points, spin-polarised): from 18 s (4 steps) to 32 s (3 steps) on 16 vCPUs, summing to 2.1 min."]}}